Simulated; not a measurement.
{"formula": "Rb2FeIF6", "space_group": "I4/mmm", "property": "effective masses", "method": {"name": "r²SCAN+U without spin–orbit coupling or phonons, as the bare bands' conductivity masses, averaged over each edge's carriers at 300 K", "program": "The DFT code and BoltzTraP2 26.3.1"}, "notes": ["A carrier's mass is the harmonic mean over directions.", "The distance to the next band is the least at one k-point, among the states within 0.1 eV of the edge.", "The masses are averaged over magnetic domains.", "Spin–orbit coupling on its heavy atoms can change the masses markedly.", "The moments are held in their order, which a real crystal may have lost at 300 K. Another order, even of nearly the same energy, can halve or double a heavy mass.", "Values are capped at 50 mₑ. A heavier mass is only rough, and the interpolation's noise can make it far too light.", "These masses can depend strongly on the U, and with the same U two codes differed by a quarter in one of our tests. Real carriers in such a crystal may hop as small polarons, which are left out.", "The remaining notes are on the crystal's structure and ground state.", "In our tests on five chlorides and bromides, the gap in r²SCAN with a U was up to 1.5 eV too narrow. We have tested no fluoride, whose gap may be several eV too narrow.", "r²SCAN+U can choose the wrong magnetic order, or give one to a crystal that really has none."], "caution": "Some of these results are doubtful; see the notes after them.", "values": {"electron_mass_mₑ": 4.6, "electron_masses_by_direction_mₑ": {"in the ab plane": 29, "along c": 1.7}, "electron_density_of_states_mass_mₑ": 7.0, "effective_density_of_conduction_states_at_300_K_per_cm3": 4.7e+20, "distance_to_the_next_conduction_band_of_its_spin_eV": 0.27, "hole_mass_mₑ": 7.1, "hole_masses_by_direction_mₑ": {"in the ab plane": 4.9, "along c": "over 50"}, "hole_density_of_states_mass_mₑ": 11, "effective_density_of_valence_states_at_300_K_per_cm3": 9.8e+20, "distance_to_the_next_valence_band_of_its_spin_eV": 0.17}, "structure": {"cell": {"a": 7.097, "c": 8.258}, "sites": [["Rb", "4d", 0, 0.5, 0.25], ["Fe", "2a", 0, 0, 0], ["I", "2b", 0, 0, 0.5], ["F", "4e", 0, 0, 0.2445], ["F", "8h", 0.1887, 0.1887, 0]], "relaxed_in": "r²SCAN+U (U = 2.5 eV on Fe)", "starting_structure": "a calculated one from the Alexandria database"}, "ground_state": {"method": "r²SCAN+U", "program": "dft", "energy_above_hull_meV_per_atom": 173, "magnetic_order": "antiferromagnetic"}, "notes_on_the_results": {"notes": ["Holes: 4.92 mₑ in the ab plane and 64 along c, with a harmonic mean of 7.10. Their density-of-states mass, with all bands and valleys, is 11.5 mₑ. At the edge's own wavevector, the next band of its spin lies 0.31 eV lower. Among the states within 0.1 eV of the edge, that vertical distance falls to about 0.17 eV.", "The magnetic cell is twice as large as the crystal's primitive cell. That folds the bands, so the next band can be the same one, brought from another wavevector."], "on_the_method": {"known_error": "We have no test on magnets or on bands as narrow as its electrons' and holes', whose masses depend strongly on the functional and the U, and whose real carriers often hop as small polarons."}}, "run_times": {"this_property": ["r²SCAN+U single point with band energies, 5 runs (20 atoms, 108 k-points, spin-polarised): from 22 s (bands at 42 k-points) to 81 s (bands at 279 k-points) on 16 vCPUs, summing to 4.4 min.", "BoltzTraP2, band interpolation and Boltzmann transport (20 atoms, 14 bands, 548 irreducible k-points): 7 s on 4 vCPUs (Intel Xeon).", "Together these used 71 vCPU-minutes."]}}